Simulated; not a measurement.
{"formula": "CaCr2O4", "space_group": "Pnma", "property": "band gap and magnetic moments under pressure", "method": {"name": "r²SCAN+U (U = 1 eV on Cr), from cells of slightly less and more volume with the shape and atoms relaxed, at 0 K", "program": "dft", "known_error": "In our tests of r²SCAN on nine mostly stiff crystals without moments, the gap's dE/d ln V was on average 1.0 eV from the measured one and its dE/dP 7 meV per GPa, though a soft crystal's error per GPa can be many times that, and those tests say nothing of a magnet's slopes."}, "notes": ["The remaining notes are on the crystal's structure and ground state.", "In our tests on oxides, the gap in r²SCAN with a U missed measured ones by 0.5 eV on average, and was about as often too wide as too narrow.", "r²SCAN+U can choose the wrong magnetic order, or give one to a crystal that really has none."], "structure": {"cell": {"a": 9.091, "b": 2.967, "c": 10.64}, "sites": [["Ca", "4c", 0.2404, 0.25, 0.1594], ["Cr", "4c", 0.0596, 0.25, 0.3871], ["Cr", "4c", 0.0836, 0.25, 0.8991], ["O", "4c", 0.0827, 0.25, 0.573], ["O", "4c", 0.2977, 0.25, 0.839], ["O", "4c", 0.3833, 0.25, 0.525], ["O", "4c", 0.4726, 0.25, 0.2852]], "relaxed_in": "r²SCAN+U (U = 1 eV on Cr)", "starting_structure": "a measured one from the Crystallography Open Database"}, "values": {"gap_slope_with_pressure_meV_per_GPa": 8.8, "gap_slope_with_log_volume_eV": -1.7, "least_direct_gap_slope_with_log_volume_eV": -1.59, "log_moment_slope_with_log_volume": 0.22, "hydrostatic_bulk_modulus_GPa": 194}, "measured": ["Measured: bulk modulus 183 GPa (295 K, synchrotron X-ray diffraction to 16.2 GPa)."], "ground_state": {"method": "r²SCAN+U", "program": "dft", "energy_above_hull_meV_per_atom": 0, "band_gap_eV": 3.18, "magnetic_order": "antiferromagnetic"}, "notes_on_the_results": {"notes": ["With 2% less and more volume (steps of 0.02 in ln V), and the shape and atoms relaxed, in the same magnetic order, the pressure changes by +4.04 and −3.70 GPa, which is a bulk modulus of 194 GPa. Each 1% of volume changes a by 0.38%, b by 0.32% and c by 0.29%.", "The r²SCAN+U gap changes by +34 meV when squeezed and by −34 meV when stretched, so dE/d ln V is −1.70 eV and dE/dP is 8.8 meV per GPa.", "The least direct gap changes by +31 meV when squeezed and by −33 meV when stretched, so its dE/d ln V is −1.59 eV and its dE/dP is 8.2 meV per GPa.", "The integral of the spin density's size, which is 0.87 μB per atom, changes by −0.44% when squeezed and by +0.44% when stretched, so d ln m/d ln V is 0.22."]}, "run_times": {"this_property": ["r²SCAN+U relaxation in a fixed cell, 7 runs (56 atoms, 72 k-points, spin-polarised): from 64 s (3 steps) to 1.8 min (4 steps) on 16 vCPUs (AMD EPYC), summing to 9.8 min.", "r²SCAN+U single point with band energies, 3 runs (56 atoms, 72 k-points, spin-polarised): from 2.1 min (bands at 74 k-points) to 3.2 min (bands at 75 k-points) on 16 vCPUs (AMD EPYC), summing to 7.7 min.", "Together these used 4.7 vCPU-hours."]}}